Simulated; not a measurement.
{"formula": "Tl3RuCl7", "space_group": "Cm", "property": "effective masses", "method": {"name": "r²SCAN+rVV10 without spin–orbit coupling or phonons, as the bare bands' conductivity masses, averaged over each edge's carriers at 300 K", "program": "The DFT code and BoltzTraP2 26.3.1"}, "notes": ["A carrier's mass is the harmonic mean over directions.", "The distance to the next band is the least at one k-point, among the states within 0.1 eV of the edge.", "Spin–orbit coupling on its heavy atoms can change the masses markedly.", "The moments are held in their order, which a real crystal may have lost at 300 K. Another order, even of nearly the same energy, can halve or double a heavy mass.", "Values are capped at 50 mₑ. A heavier mass is only rough, and the interpolation's noise can make it far too light.", "The remaining notes are on the crystal's structure and ground state.", "Without a U, the gap in r²SCAN+rVV10 of a compound with moments on an open d shell can be several times too narrow.", "The magnetic orders were compared without spin–orbit coupling, which is strong on Ru, and can change which is lowest.", "r²SCAN+rVV10 can choose the wrong magnetic order, or give one to a crystal that really has none."], "caution": "Some of these results are doubtful; see the notes after them.", "structure": {"cell": {"a": 9.368, "b": 9.817, "c": 7.185, "beta": 112.12}, "sites": [["Tl", "2a", 0, 0, 0], ["Tl", "4b", 0.0262, 0.2529, 0.4333], ["Ru", "2a", 0.5171, 0, 0.9225], ["Cl", "2a", 0.3754, 0, 0.1259], ["Cl", "2a", 0.6565, 0, 0.7148], ["Cl", "2a", 0.9762, 0, 0.6024], ["Cl", "4b", 0.1823, 0.3283, 0.1157], ["Cl", "4b", 0.3613, 0.1735, 0.7239]], "relaxed_in": "r²SCAN+rVV10", "starting_structure": "a calculated one from the Alexandria database"}, "values": {"electron_mass_mₑ": 9.4, "electron_masses_by_direction_mₑ": {"along b": 5.8, "along a": 7.3, "normal to the ab plane": "over 50"}, "electron_density_of_states_mass_mₑ": 13, "effective_density_of_conduction_states_at_300_K_per_cm3": 1.2e+21, "distance_to_the_next_conduction_band_of_its_spin_eV": 0.0, "hole_mass_mₑ": 11, "hole_masses_by_direction_mₑ": {"along b": 5.1, "along a": 14, "normal to the ab plane": "over 50"}, "hole_density_of_states_mass_mₑ": 9.3, "effective_density_of_valence_states_at_300_K_per_cm3": 7.2e+20, "distance_to_the_next_valence_band_of_its_spin_eV": 0.26}, "ground_state": {"method": "r²SCAN+rVV10", "program": "dft", "energy_above_hull_meV_per_atom": 80, "magnetic_order": "antiferromagnetic"}, "notes_on_the_results": {"notes": ["Electrons: 5.79 mₑ along b, 7.26 along a and 140 normal to the ab plane, with a harmonic mean of 9.44. Their density-of-states mass, with all bands and valleys, is 13.2 mₑ. At the edge's own wavevector, the next band of its spin lies 0.05 eV higher. Among the states within 0.1 eV of the edge, that vertical distance falls to zero.", "Holes: 5.14 mₑ along b, 13.8 along a and 220 normal to the ab plane, with a harmonic mean of 11.1. Their density-of-states mass, with all bands and valleys, is 9.33 mₑ. At the edge's own wavevector, the next band of its spin lies 0.42 eV lower. Among the states within 0.1 eV of the edge, that vertical distance falls to about 0.26 eV.", "HSE06 puts a band edge in another valley, so the masses may differ from these.", "The gap of these bands, 0.40 eV, is well under HSE06's, 1.46, so their edges may be other states than the real ones, or have other shapes.", "The magnetic cell is twice as large as the crystal's primitive cell. That folds the bands, so the next band can be the same one, brought from another wavevector.", "The remaining notes are on the crystal's structure and ground state.", "The crystal's relaxation moved far from the starting structure."], "on_the_method": {"known_error": "We have no test on magnets or on bands as narrow as its electrons' and holes', whose masses depend strongly on the functional, and whose real carriers often hop as small polarons."}}, "run_times": {"this_property": ["r²SCAN+rVV10 single point with band energies, 6 runs (22 atoms, 72 k-points, spin-polarised): from 28 s (bands at 1 k-point) to 8.4 min (bands at 320 k-points) on 16 vCPUs, summing to 23 min.", "BoltzTraP2, band interpolation and Boltzmann transport (22 atoms, 10 bands, 252 irreducible k-points): 4 s on 4 vCPUs (AMD EPYC).", "Together these used 6.1 vCPU-hours."]}}